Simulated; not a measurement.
{"formula": "BaCaGa4O8", "space_group": "Imm2", "property": "point defect", "of": {"defect": "Ca on Ba's site"}, "method": {"name": "HSE06 supercell at one k-point, with the atoms held where r²SCAN left them after a search in PBEsol, and corrected for its size", "program": "VASP 6.6.1, with our DFT code for the band gap and the permittivities, and pydefect 0.10.1 for the correction", "known_error": "This sort of defect wasn't checked systematically, but donors' levels deeper than 0.1 eV were 0.3 eV from measured ones on average, and anion vacancies' 0.5 eV; it binds localised holes less deeply than our study in r²SCAN, by up to 2 eV in the widest gaps."}, "notes": ["Charges from +2 to −2 were calculated, in a supercell of 56 atoms whose images lie 9.7 Å apart. There, at one mean-value k-point, away from Γ, VASP relaxed 18 defect structures with PBEsol, and then, with r²SCAN, the best at each charge that the defect held. A relaxation stops, often at its first step in the second functional, once it is predicted to gain under 4 meV more in the first or 8 meV in the second, and that gain is counted. One that runs out of steps may have up to 50 meV left. The size correction (after Kumagai and Oba) uses a static permittivity of 10.9 to 11.9 by axis.", "An electron that might trap itself beside it wasn't sought. Only the nearest neighbours are listed, so longer bonds may be left out.", "The remaining notes are on the crystal's structure and ground state.", "The gap in r²SCAN is typically 20 to 30% too narrow, by our tests."], "caution": "Some of these results are doubtful; see the notes after them.", "values": {"host_band_gap_eV": 4.93, "stable_charges": [1, 0], "transition_levels": [{"charges": "+1/0", "above_valence_band_eV": 0.87, "below_conduction_band_eV": 4.05}]}, "structure": {"cell": {"a": 8.235, "b": 9.185, "c": 5.159}, "sites": [["Ba", "2a", 0, 0, 0], ["Ca", "2b", 0, 0.5, 0.4207], ["Ga", "8e", 0.2084, 0.3325, 0.9495], ["O", "4c", 0.1925, 0, 0.5633], ["O", "4d", 0, 0.3262, 0.0786], ["O", "8e", 0.2047, 0.3345, 0.5918]], "relaxed_in": "r²SCAN", "starting_structure": "a measured one from the Crystallography Open Database"}, "ground_state": {"method": "r²SCAN", "program": "our DFT code", "energy_above_hull_meV_per_atom": 0, "magnetic_order": "none"}, "notes_on_the_results": {"notes": ["VASP then ran HSE06 on three of the defect's structures and on the perfect cell, with the atoms held. Those are the states that were stable in r²SCAN or might become so, and the hybrid hasn't tested any other charge. The valence-band top is the perfect cell's highest level, moved by r²SCAN's step from its k-point to the true top, and the gap of 4.9 eV is HSE06's by our DFT code.", "As the Fermi level rises through the gap, the defect's charge goes from +1 to 0. (+1/0) lies 0.87 eV above the valence-band top and 4.05 eV below the conduction-band bottom. No negative state was found to be stable in the gap.", "Counting from the valence-band top, the study from r²SCAN's energies, in the same gap, has (+1/0) at 1.22 eV. That study's energy at a charge of +1 isn't plain r²SCAN's, whose self-interaction tends to spread a carrier. The trapped hole's energy is taken from its orbital, as calculated in the same structure without that carrier.", "At a charge of 0, it has 7 O at 2.39 to 3.07 Å, where Ba had 10 O at 2.75 to 3.31 Å (of which 3 O are now 3.46 to 3.79 Å away), and lies 0.5 Å off the site. At a charge of +1, with one unpaired electron and 89% of the atoms' spin on two O, it has 7 O at 2.41 to 2.93 Å, where Ba had 10 O at 2.75 to 3.31 Å (of which 3 O are now 3.79 to 3.82 Å away), and lies 0.4 Å off the site.", "With self-interaction taken out, the study in r²SCAN traps a hole 1.22 eV from the valence-band top, at a charge of +1. Methods can differ by half an eV or more on such a carrier, even on one structure.", "HSE06 often makes so wide a gap too narrow, by a few tenths of an eV or, in the widest, by over 2 eV, so levels may lie further from one edge or both than is given, and one just inside the true gap may be missed."]}, "run_times": {"this_property": ["Our DFT code, r²SCAN single point (14 atoms, 45 k-points): 12 s on 4 vCPUs (Intel Xeon).", "Our DFT code, HSE06 single point with band energies (14 atoms, 32 k-points, bands at 1 k-point): 92 s on 16 vCPUs (Intel Xeon).", "Our DFT code, r²SCAN single point with band energies (14 atoms, 144 k-points, bands at 4 k-points): 12 s on 4 vCPUs (AMD EPYC).", "Our DFT code, r²SCAN DFPT Γ-point phonons, permittivity and Born charges with their ground state (14 atoms, 45 k-points, further k-points of its own for the field's response): 32 s on 16 vCPUs (AMD EPYC).", "pydefect, finite-size charge corrections, 32 runs: 2 to 3 s each on 4 vCPUs (AMD EPYC), summing to 75 s.", "Its runs, timed or not, include those on the perfect crystal, and the semilocal search for the defect's structures."]}}